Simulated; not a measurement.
{"formula": "NdPS", "space_group": "Pnma", "property": "surface energy and band edges", "of": {"face": "(1 0 1)", "termination": "Nd, with Nd at 0.18 Å and S at 0.26 Å beneath it as cut"}, "method": {"name": "r²SCAN on a slab, with HSE06 for the band edges that are marked so", "program": "our DFT code", "known_error": "In our tests on ten faces, ionisation energies were on average 0.4 eV off in HSE06 and 0.8 in r²SCAN, and up to 1.1 and 1.7 too low (MgO), and seven faces' affinities 0.3 and 0.4 eV off on average, and up to 0.9 and 1.2; the surface energy is untested."}, "notes": ["The band edges are the crystal's own, and leave out the face's states in the gap.", "The cut breaks 8.0 Nd–P (3.21 to 3.26 Å) and 8.0 Nd–S (2.83 to 2.94 Å) bonds per nm², for the two new faces together.", "The band edges leave out the 4f levels of Nd, which may really lie in the gap and set the ionisation energy or the affinity.", "The slab is bare and stoichiometric. A learned potential (PET-OMat) chose its cut and starting positions, from which r²SCAN relaxed it, with its middle held. A reconstruction may have been missed.", "The remaining notes are on the crystal's structure and ground state.", "Nd is calculated as trivalent, with its 4f electrons held in the core, so their moment and levels are left out. Its PAW file is pslibrary's, regenerated with an added f projector that was set by agreement with VASP."], "caution": "The crystal's structure or ground state is in some doubt; see the notes after the results.", "values": {"surface_energy_J_per_m2": 0.66, "ionisation_energy_eV": 3.95, "electron_affinity_eV": 3.46, "ionisation_energy_hse06_eV": 4.14, "electron_affinity_hse06_eV": 3.38, "gap_at_face_eV": 0.37, "filled_surface_states_above_valence_top_eV": 0.12, "tensile_surface_stress_averaged_over_directions_N_per_m": 0.8, "outer_atoms_move_out_from_slab_middle_A": {"Nd": -0.32}}, "structure": {"cell": {"a": 5.586, "b": 5.517, "c": 17.196}, "sites": [["Nd", "4c", 0.0164, 0.25, 0.148], ["Nd", "4c", 0.483, 0.25, 0.8626], ["P", "8d", 0.1949, 0.5451, 0.9972], ["S", "4c", 0.0124, 0.25, 0.3175], ["S", "4c", 0.4844, 0.25, 0.6894]], "relaxed_in": "r²SCAN", "starting_structure": "a calculated one from the Materials Project", "slab": {"atoms": 72, "thickness_A": 15.9, "surface_cell": {"a": 5.52, "b": 18.08, "gamma": 90.0}}}, "ground_state": {"method": "r²SCAN", "program": "our DFT code", "energy_above_hull_meV_per_atom": 0, "magnetic_order_without_4f_moments": "none"}, "notes_on_the_results": {"notes": ["The remaining notes are on the crystal's structure and ground state.", "Learned potentials relaxed some other structures of this formula and put them higher, and DFT didn't calculate them, so one may still be lower.", "In r²SCAN, a gap as narrow as this crystal's is often half the real one, or less."]}, "run_times": {"this_property": ["The learned potential PET-OMat, first guess at the structure, which DFT may not use (24 atoms): 10 s on 4 vCPUs (Intel Xeon).", "The learned potential PET-OMat, screening and relaxations of candidate slabs, 3 runs (at most 128 atoms): from 63 s (1 face) to 3.6 min (12 faces) on 16 vCPUs, summing to 5.8 min.", "Our DFT code, r²SCAN relaxation in a fixed cell, 7 runs (cell with vacuum): from 14 s (48 atoms, 16 k-points, 2 steps) to 3.1 min (72 atoms, 21 k-points, 5 steps) on 16 vCPUs, summing to 7.0 min.", "Our DFT code, r²SCAN single point, 3 runs (cell with vacuum): from 20 s (24 atoms, 9 k-points) to 53 s (48 atoms, 3 k-points) on 4 vCPUs (Intel Xeon), summing to 2.0 min.", "Our DFT code, r²SCAN single point, 10 runs: from 7 s (24 atoms, 84 k-points) to 4.5 min (72 atoms, 40 k-points, cell with vacuum) on 16 vCPUs, summing to 8.3 min.", "Our DFT code, r²SCAN single point with band energies, 3 runs (cell with vacuum): from 52 s (72 atoms, 12 k-points, bands at 13 k-points) to 4.5 min (72 atoms, 40 k-points, bands at 18 k-points) on 16 vCPUs, summing to 6.5 min.", "Our DFT code, r²SCAN single point with band energies (24 atoms, 36 k-points, bands at 1 k-point): 18 s on 4 vCPUs (Intel Xeon).", "Our DFT code, HSE06 single point with band energies (24 atoms, 36 k-points, bands at 5 k-points): 6.8 min on 32 vCPUs (Intel Xeon).", "Our DFT code, HSE06 single point, 2 runs (cell with vacuum): 3.4 min (24 atoms, 9 k-points) and 27 min (48 atoms, 3 k-points) on 16 vCPUs (Intel Xeon).", "Our DFT code, HSE06 single point, unfinished (48 atoms, 8 k-points, cell with vacuum): 5.0 h on 16 vCPUs (Intel Xeon).", "Together these used 99 vCPU-hours.", "These runs were for 3 cuts of its faces together."]}}